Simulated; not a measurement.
{"formula": "BaLaAuTe3", "space_group": "Pnma", "property": "electric field gradients and quadrupole couplings", "method": {"name": "r²SCAN+rVV10", "program": "dft", "known_error": "These runs use's own PAW data, which differ from the ground state's."}, "notes": ["The gradients are for atoms at rest. Vzz is the tensor's principal value of largest size. A coupling is the size of eQVzz/h, for the isotope's tabulated quadrupole moment Q (Stone, IAEA, INDC(NDS)-0833, 2021). A site's number counts its element's sites in the structure's order.", "Spin–orbit coupling is left out, which can move the gradients at and beside Au and Te. In our tests it moved some heavy elements' by next to nothing, and Bi's in Bi₂Se₃ by over half.", "The remaining notes are on the crystal's structure and ground state.", "Without spin–orbit coupling, a narrow gap in r²SCAN+rVV10 of a compound of Sb, Te, Hg or Tl can be too wide as well as too narrow.", "With spin–orbit coupling a gap in r²SCAN+rVV10 is usually too narrow, so it needn't be nearer the real one than the gap without."], "caution": "The crystal's structure or ground state is in some doubt; see the notes after the results.", "values": {"sites": {"Ba": {"Vzz_1e21_V_per_m2": 2.34, "asymmetry": 0.75, "isotope": "137Ba", "quadrupole_coupling_size_MHz": 13.4, "highest_NQR_line_MHz": 7.28}, "La": {"Vzz_1e21_V_per_m2": 4.5, "asymmetry": 0.61, "isotope": "139La", "quadrupole_coupling_size_MHz": 22.4, "highest_NQR_line_MHz": 4.62}, "Au": {"Vzz_1e21_V_per_m2": 43.2, "asymmetry": 0.12, "Vzz_axis": "at 86° to its shortest bond (to Te)", "isotope": "197Au", "quadrupole_coupling_size_MHz": 572, "highest_NQR_line_MHz": 287}, "Te1": {"Vzz_1e21_V_per_m2": -2.26, "asymmetry": 0.35}, "Te2": {"Vzz_1e21_V_per_m2": -32.2, "asymmetry": 0.75}, "Te3": {"Vzz_1e21_V_per_m2": 27.4, "asymmetry": 0.03}}}, "structure": {"cell": {"a": 13.246, "b": 4.656, "c": 12.771}, "sites": [["Ba", "4c", 0.196, 0.25, 0.0214], ["La", "4c", 0.0177, 0.25, 0.3234], ["Au", "4c", 0.2995, 0.25, 0.7591], ["Te", "4c", 0.1105, 0.25, 0.5596], ["Te", "4c", 0.291, 0.25, 0.3087], ["Te", "4c", 0.4703, 0.25, 0.6412]], "relaxed_in": "r²SCAN+rVV10", "starting_structure": "a calculated one from the Open Quantum Materials Database"}, "ground_state": {"method": "r²SCAN+rVV10", "program": "dft", "energy_above_hull_meV_per_atom": 6, "magnetic_order": "none"}, "notes_on_the_results": {"notes": ["Among the atoms of Au, Vzz lies along 2 different directions.", "By Löwdin's projections in the DFT code, Au's d orbitals hold 9.72 electrons, and dxy + dx²−y² − (dxz + dyz)/2 − dz² is −0.03, with z along the axis of Vzz. These counts move charge from anions to cations, so they compare only between sites with like neighbours, and to about 0.03 electron. A positive imbalance makes Vzz more positive, but uneven p orbitals, which aren't counted, often outweigh it.", "The gradient at Au is less sure than the known error says. Those of linear gold(I) were 11 to 38% too small, and those of square-planar gold(III) up to 1.9 mm/s off, most of all where the measured one is near zero.", "The remaining notes are on the crystal's structure and ground state.", "The crystal lies 6 meV per atom above another structure of this formula, one from OQMD in space group Pnma too but with its atoms arranged differently.", "The ground state's band edges weren't searched for again with spin–orbit coupling, so its gap with that may be too wide."]}, "run_times": {"this_property": ["r²SCAN+rVV10 single point with electric field gradients (24 atoms, 48 k-points): 57 s on 4 vCPUs (Intel Xeon).", "r²SCAN+rVV10 single point (24 atoms, 48 k-points): 24 s on 16 vCPUs (AMD EPYC).", "Together these used 10 vCPU-minutes."]}}